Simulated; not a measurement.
{"formula": "LiCrAmF6", "space_group": "P2_1/c", "property": "relaxed structure and formation energy", "method": {"name": "r²SCAN+U (U = 1 eV on Cr)", "program": "dft", "known_error": "On oxides and halides with a U in our tests, it missed measured formation enthalpies by 0.03 eV per atom and volumes by 1% on average."}, "notes": ["DFT took every step of the relaxation. No distortion of lower symmetry was looked for, except any that an order of spins or orbitals brings, so the crystal may be unstable against one.", "The values with spin–orbit coupling rest on a further run, with no atom moved and the spins started along c. All the others leave it out. With Pa to Cm we haven't tested the coupling's effect on the formation energy against measurement, and it can differ much between functionals and between programs.", "The hull is built from a list of measured and predicted phases of these elements, in the same method. Most of those were relaxed by a learned potential and then loosely by DFT, which in a few left the potential's cell as it was.", "The energies of the metals with a U, and of O₂, F₂ and Cl₂, each have a shift that is fitted to measured formation enthalpies.", "In our tests on fluorides of Cr and Co, the method favoured the metal's higher valence by about 0.2 eV per metal atom, which bears on the energy above the hull.", "The density takes Am's mass number as 243.", "A label such as F1 counts that element's sites, in the structure's order.", "Nearly all the compounds of Am from which the hull is built are copies of like elements' compounds, so a missing competing phase is likelier than usual.", "A partly filled 5f shell has several states in r²SCAN, and a calculation can end in one that is up to 0.1 eV per atom above the lowest, with another gap and another ranking of the magnetic orders. An order of the 5f electrons can distort a crystal far more here than it really does: in our tests it strained a cubic one by 3.5%. In our tests against measurement, r²SCAN bound trivalent americium too weakly, by about 0.8 eV for each Am atom, and tetravalent by 0.4. So it can make americium divalent where it really isn't.", "The moments on americium are the spins alone, without the orbital moment. In trivalent americium, the usual kind, the orbital moment cancels the spin, so americium may really have no moment.", "Americium has no stable isotope, so this crystal is radioactive.", "With spin–orbit coupling a gap in r²SCAN+U is usually too narrow, so it needn't be nearer the real one than the gap without.", "r²SCAN+U can choose the wrong magnetic order, or give one to a crystal that really has none."], "caution": "Some of these results are doubtful; see the notes after them.", "structure": {"cell": {"a": 5.35, "b": 8.667, "c": 10.17, "beta": 93.09}, "sites": [["Li", "4e", 0.2037, 0.0803, 0.2603], ["Cr", "4e", 0.2931, 0.0827, 0.7406], ["Am", "4e", 0.2529, 0.7003, 0.5017], ["F", "4e", 0.0281, 0.0454, 0.8649], ["F", "4e", 0.0939, 0.2366, 0.6375], ["F", "4e", 0.1314, 0.5892, 0.1463], ["F", "4e", 0.3949, 0.2406, 0.3493], ["F", "4e", 0.4059, 0.5958, 0.86], ["F", "4e", 0.4735, 0.0402, 0.1318]], "relaxed_in": "r²SCAN+U (U = 1 eV on Cr)", "before_relaxation": {"source": "a guess, made by putting other elements into another crystal's structure, with its cell estimated from like compounds, by learned potentials and a fit to DFT's volumes", "space_group": "P-31c", "cell": {"a": 5.174, "c": 10.314}, "sites": [["Li", "2c", "1/3", "2/3", 0.25], ["Cr", "2d", "2/3", "1/3", 0.25], ["Am", "2b", 0, 0, 0], ["F", "12i", 0.0118, 0.3705, 0.6443]]}}, "values": {"formation_energy_eV_per_atom": -3.366, "energy_above_hull_meV_per_atom": 53, "band_gap_eV": 0.18, "gap_is_direct": true, "least_direct_gap_eV": 0.18, "density_g_per_cm3": 5.87, "volume_Å3_per_atom": 13.08, "magnetic_order": "ferromagnetic", "kind_of_order_is_decided_in_this_method": true, "net_moment_μB_per_formula_unit": 10.0, "formation_energy_with_spin_orbit_eV_per_atom": -3.356, "band_gap_with_spin_orbit_eV": 0.0, "dimensions_of_bonding": 3, "is_polar": false, "nearest_neighbours_Å": {"Li–F": 1.92, "Cr–F": 1.95, "Am–F": 2.34}, "neighbours": {"Li": "6 F at 1.92 to 2.10 Å [LiF₆ octahedron, angles 78 to 104°]", "Cr": "6 F at 1.95 to 2.05 Å [CrF₆ octahedron, angles 83 to 99°]", "Am": "8 F at 2.34 to 2.78 Å", "F1": "1 Cr at 1.98 Å, 1 Li at 2.04 Å and 2 Am at 2.47 and 2.78 Å", "F2, F3, F4 and F5": "1 Cr at 1.95 to 1.97 Å, 1 Li at 1.92 to 2.10 Å and 1 Am at 2.34 to 2.45 Å", "F6": "1 Li at 2.03 Å, 1 Cr at 2.05 Å and 2 Am at 2.48 and 2.71 Å"}, "shortest_distances_of_other_pairs_Å": {"Li–Cr": 2.97, "Li–Am": 3.6, "Cr–Am": 3.62}, "lowest_mixture_of_other_formulas": [{"formula": "AmF3", "space_group": "P6_3cm", "share_of_atoms": 0.444, "formation_energy_eV_per_atom": -4.048, "structure_is_by_analogy": true}, {"formula": "LiCrF4", "space_group": "P2_1/c", "share_of_atoms": 0.333, "formation_energy_eV_per_atom": -3.106, "structure_is_by_analogy": true}, {"formula": "Li3CrF6", "space_group": "C2/c", "share_of_atoms": 0.185, "formation_energy_eV_per_atom": -3.155, "structure_is_from": "the Materials Project"}, {"formula": "Cr", "share_of_atoms": 0.037}], "energy_above_that_mixture_meV_per_atom": 53}, "notes_on_the_results": {"notes": ["The crystal's relaxation began in space group P-31c with 18 atoms in the primitive cell, and didn't keep that symmetry.", "Through its 6 F, Li shares edges with 3 Cr and 2 Am, and corners with 4 Am. Through its 6 F, Cr shares edges with 3 Li and 2 Am, and corners with 4 Am. Through its 8 F, Am shares edges with 2 Li, 2 Cr and 2 Am, and corners with 4 Li and 4 Cr.", "The formation energy is relative to bcc Li, Cr's fitted energy, distorted double hcp Am (antiferromagnetic in r²SCAN, unlike the real metal) and F₂'s fitted energy.", "Another structure of this formula, one built by analogy with a form of LiSrCrF₆, in space group P-31c, lies 11 meV per atom above the crystal.", "The lowest calculated mixture of competing phases rests on the fitted energy of Cr, with which that metal's compounds are usually off by 0.1 eV for each of its atoms, and seldom by over 0.3. Alloys and other metal-rich compounds of Cr are left out in r²SCAN+U, and one of them might lower the mixture.", "Occupations of the d shells' natural orbitals, out of 1 for each spin, with U = 1 eV on Cr: Cr, majority 0.98 × 3, 0.51, 0.24 and minority 0.16, 0.14, 0.07, 0.06 × 2.", "The electrons with a U may settle in several states, and this is the lowest that a search found in this cell. The orbitals with a U have less symmetry than the starting structure, and the atoms were free to follow.", "The band gap is direct, at the zone-boundary point k = (0.5, 0, 0). Both edges of the gap belong to the majority spin. r²SCAN puts the filled 5f levels of americium too high and the empty ones too low, so the real gap may be much wider than r²SCAN's, as it was by 1.5 to 2 eV in our tests of three dioxides. Here k is in the reciprocal axes of the conventional cell.", "With spin–orbit coupling any gap is at most 0.05 eV."]}, "run_times": {"relaxation_and_ground_state": ["r²SCAN+U single point, 16 runs (18 atoms, spin-polarised): from 33 s to 3.5 min (both of those: 48 k-points) on 4 vCPUs (Intel Xeon), summing to 23 min.", "r²SCAN+U single point, 16 runs (spin-polarised): from 28 s (18 atoms, 196 k-points) to 6.5 min (72 atoms, 24 k-points, light settings) on 16 vCPUs (Intel Xeon), summing to 41 min.", "r²SCAN+U single point, 2 runs (72 atoms, 180 k-points, spin-polarised): 6.3 to 24 min each on 32 vCPUs (Intel Xeon).", "r²SCAN+U search for the lowest filling of the orbitals, 2 runs (18 atoms, 12 k-points, spin-polarised, light settings): 67 s to 4.9 min each on 4 vCPUs (Intel Xeon).", "r²SCAN+U search for the lowest filling of the orbitals (72 atoms, 4 k-points, spin-polarised, light settings): 58 s on 16 vCPUs (Intel Xeon).", "r²SCAN+U relaxation, 5 runs (spin-polarised): from 1.8 min (18 atoms, 108 k-points, 7 steps) to 35 min (72 atoms, 24 k-points, 19 steps) on 16 vCPUs (Intel Xeon), summing to 58 min.", "r²SCAN+U relaxation (72 atoms, 180 k-points, spin-polarised, 5 steps): 50 min on 32 vCPUs (Intel Xeon).", "r²SCAN+U single point with band energies, 3 runs (36 atoms, spin-polarised): from 2.7 min (36 k-points, bands at 18 k-points) to 3.9 min (90 k-points, bands at 104 k-points) on 16 vCPUs (Intel Xeon), summing to 9.4 min.", "r²SCAN+U+SOC single point with band energies (36 atoms, 36 k-points, bands at 18 k-points): 19 min on 16 vCPUs (Intel Xeon).", "Together these used 79 vCPU-hours."]}}